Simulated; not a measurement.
{"formula": "PaCl4F", "space_group": "I4/m", "property": "phonon spectrum", "method": {"name": "harmonic phonons by finite displacements in r²SCAN+rVV10", "program": "Our DFT code for the forces and phonopy 4.13 for the interpolation, with our own scripts for the force constants and sums", "known_error": "In our tests of r²SCAN, 11 of 136 crystals with a measured structure had an imaginary mode, and in 7 crystals whose lowest mode was at 20i to 73i cm⁻¹, VASP's lay within 9 cm⁻¹ of it."}, "notes": ["The force constants are from frozen waves at 8 distinct wavevectors, on a superlattice that is at least 17 Å across.", "The LO–TO splitting is from Born charges and ε∞ found by perturbation theory in our DFT code with r²SCAN.", "The optical frequencies at Γ are without the shift of the longitudinal modes.", "The zone's boundary is listed only where a wave doubles the cell.", "The dispersion's lines are in the reciprocal axes of the conventional cell, and run from Γ up to the wave that doubles the primitive cell. A point with * is interpolated, which is least sure for the lowest branches, and can make a real mode imaginary. At ζ = 0 the longitudinal modes have their shift for that direction.", "Wavevectors q are in the reciprocal axes of the conventional cell. After ≡ comes the shortest equivalent one.", "The vibrations are calculated without spin–orbit coupling, which can shift them with such heavy atoms.", "The remaining notes are on the crystal's structure and ground state.", "Few compounds of Pa have been made, so a missing competing phase is likelier than usual.", "Where empty 5f levels set the gap, that in r²SCAN+rVV10 can be far narrower than a hybrid functional's, and we haven't tested it against measurement.", "With spin–orbit coupling a gap in r²SCAN+rVV10 is usually too narrow, so it needn't be nearer the real one than the gap without."], "caution": "Some of these results are doubtful; see the notes after them.", "structure": {"cell": {"a": 8.584, "c": 4.516}, "sites": [["Pa", "2a", 0, 0, 0], ["Cl", "8h", 0.0797, 0.2799, 0], ["F", "2b", 0, 0, 0.5]], "relaxed_in": "r²SCAN+rVV10", "starting_structure": "a calculated one from the Alexandria database"}, "values": {"has_imaginary_modes": null, "highest_frequency_cm-1": 483, "optical_frequencies_at_gamma_cm-1": [72, 72, 83, 89, 89, 104, 104, 140, 155, 155, 298, 336, 336, 355, 356], "highest_longitudinal_frequency_at_gamma_cm-1": 461, "frequencies_at_zone_boundary_cm-1": {"q = (1/2, 1/2, 0)": [22, 30, 38, 61, 66, 73, 89, 97, 98, 118, 133, 155, 157, 307, 329, 354, 356, 378], "q = (1/2, 0, 1/2)": [34, 44, 45, 50, 64, 70, 80, 113, 115, 133, 162, 162, 186, 303, 324, 339, 343, 479], "q = (0, 0, 1) ≡ (1, 0, 0)": [37, 40, 40, 54, 65, 77, 77, 102, 113, 113, 122, 156, 156, 319, 354, 354, 354, 356]}, "dispersion_cm-1": {"(ζ, 0, 0)": {"ζ = 0": [0, 0, 0, 72, 72, 83, 89, 89, 104, 106, 140, 155, 158, 298, 336, 355, 356, 378], "ζ = 1/4*": [15, 17, 19, 69, 71, 80, 88, 93, 104, 107, 139, 155, 158, 299, 338, 355, 357, 375], "ζ = 1/2*": [27, 30, 33, 63, 67, 78, 84, 98, 106, 110, 134, 156, 157, 305, 344, 354, 357, 368], "ζ = 3/4*": [36, 36, 39, 57, 64, 77, 79, 101, 110, 112, 127, 156, 157, 314, 351, 354, 357, 359], "ζ = 1": [37, 40, 40, 54, 65, 77, 77, 102, 113, 113, 122, 156, 156, 319, 354, 354, 354, 356]}, "(ζ, ζ, 0)": {"ζ = 0": [0, 0, 0, 72, 72, 83, 89, 89, 104, 106, 140, 155, 158, 298, 336, 355, 356, 378], "ζ = 1/8*": [11, 12, 14, 71, 72, 80, 89, 91, 103, 107, 140, 155, 158, 299, 336, 355, 357, 378], "ζ = 1/4*": [18, 22, 26, 67, 70, 77, 89, 94, 101, 111, 137, 155, 158, 301, 333, 355, 357, 378], "ζ = 3/8*": [22, 28, 35, 63, 67, 74, 89, 96, 99, 115, 135, 155, 157, 305, 330, 355, 357, 378], "ζ = 1/2": [22, 30, 38, 61, 66, 73, 89, 97, 98, 118, 133, 155, 157, 307, 329, 354, 356, 378]}, "(0, 0, ζ)": {"ζ = 0": [0, 0, 0, 72, 83, 86, 89, 89, 104, 104, 140, 155, 155, 298, 336, 336, 355, 461], "ζ = 1/4*": [26, 26, 63, 67, 67, 70, 78, 111, 111, 139, 139, 159, 159, 299, 336, 336, 342, 477], "ζ = 1/2*": [35, 35, 54, 54, 64, 69, 79, 113, 113, 134, 162, 162, 185, 305, 324, 338, 338, 480], "ζ = 3/4*": [33, 33, 57, 64, 69, 69, 88, 114, 114, 127, 138, 159, 159, 314, 323, 348, 348, 435], "ζ = 1": [37, 40, 40, 54, 65, 77, 77, 102, 113, 113, 122, 156, 156, 319, 354, 354, 354, 356]}}, "density_of_states": {"bin_width_cm-1": 25, "percent_of_modes": [3, 9, 19, 9, 12, 6, 12, 1, 0, 0, 0, 0, 7, 10, 5, 1, 1, 1, 2, 1], "percent_imaginary": "<0.1"}, "mean_frequency_cm-1": null, "zero_point_energy_meV_per_atom": null, "vibrational_entropy_J_per_K_mol_atoms": null, "isochoric_heat_capacity_J_per_K_mol_atoms": null}, "ground_state": {"method": "r²SCAN+rVV10", "program": "our DFT code", "energy_above_hull_meV_per_atom": 23, "magnetic_order": "none"}, "notes_on_the_results": {"notes": ["It isn't settled whether any mode is imaginary. The lowest calculated mode is 7i cm⁻¹ at q = (1/2, 1/2, 1/3). That mode's stiffness is within the calculation's noise of zero. It has 58% of its kinetic energy on Cl and 33% on Pa.", "The sums over the modes don't count as values, since they need every mode to be real, which is in doubt. With every imaginary mode taken as a real one of the same size, the sums over the zone give a mean frequency of 165 cm⁻¹, a zero-point energy of 30.7 meV per atom, and at 298 K an entropy of 39.4 and a heat capacity of 23.1 J/(K·mol of atoms). The lowest gap in the spectrum runs from 187 to 298 cm⁻¹."]}, "run_times": {"this_property": ["Our DFT code, r²SCAN+rVV10 single point, 9 runs (6 atoms, 192 k-points): 17 to 33 s each on 4 vCPUs (Intel Xeon), summing to 4.2 min.", "Our DFT code, r²SCAN+rVV10 single point, 44 runs: from 13 s (12 atoms, 96 k-points) to 98 s (36 atoms, 32 k-points) on 16 vCPUs (Intel Xeon), summing to 29 min.", "Our DFT code, r²SCAN DFPT permittivity and Born charges with their ground state (6 atoms, 96 k-points, 384-point k-mesh for the field's response in a reduced basis, 640-point k-mesh for the sum of the electric susceptibility): 73 s on 16 vCPUs (Intel Xeon).", "phonopy, phonon spectrum and thermal properties from given force constants (6 atoms): 2 s on 4 vCPUs (AMD EPYC).", "phonopy, phonon density of states from given force constants (6 atoms): 2 s on 4 vCPUs (AMD EPYC).", "phonopy, phonon dispersion from given force constants (6 atoms): 1 s on 4 vCPUs (AMD EPYC).", "Together these used 8.3 vCPU-hours."]}}